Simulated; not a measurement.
{"formula": "C14H7N4O12Rb", "space_group": "P-1", "property": "effective masses", "method": {"name": "r²SCAN+rVV10 without spin–orbit coupling or phonons, as the bare bands' conductivity masses, averaged over each edge's carriers at 300 K", "program": "The DFT code and BoltzTraP2 26.3.1"}, "notes": ["A carrier's mass is the harmonic mean over directions.", "The distance to the next band is the least at one k-point, among the states within 0.1 eV of the edge.", "A density-of-states mass gives the effective density of states at 300 K, and can lie under the conductivity mass where a band isn't parabolic.", "Values are capped at 50 mₑ. A heavier mass is only rough, and the interpolation's noise can make it far too light.", "Coordinates of k are in the reciprocal axes of the conventional cell.", "The remaining notes are on the crystal's structure and ground state.", "The gap in r²SCAN+rVV10 is typically 20 to 30% too narrow, by our tests."], "caution": "Some of these results are doubtful; see the notes after them.", "values": {"electron_mass_mₑ": 12, "electron_masses_by_direction_mₑ": {"at 20° from the normal to the ab plane": 6.2, "at 18° from a": 18, "at 23° from [1−10]": 38}, "electron_mass_within_layers_mₑ": 13, "electron_density_of_states_mass_mₑ": 9.8, "effective_density_of_conduction_states_at_300_K_per_cm3": 7.7e+20, "conduction_bottom_at": "near k = (0.1, 0.18, −0.17)", "distance_to_the_next_conduction_band_eV": 0.01, "hole_mass_mₑ": 36, "hole_masses_by_direction_mₑ": {"along a": 12, "at 22° from b": "over 50", "at 8° from the normal to the ab plane": "over 50"}, "hole_mass_within_layers_mₑ": "over 50", "hole_density_of_states_mass_mₑ": 14, "effective_density_of_valence_states_at_300_K_per_cm3": 1.3e+21, "valence_top_at": "zone-boundary point k = (0.5, 0, 0)", "distance_to_the_next_valence_band_eV": 0.05}, "structure": {"cell": {"a": 9.187, "b": 9.38, "c": 11.234, "alpha": 69.32, "beta": 84.05, "gamma": 69.27}, "sites": [["Rb", "2i", 0.0967, 0.2364, 0.1334], ["C", "2i", 0.021, 0.4177, 0.7836], ["C", "2i", 0.0407, 0.3022, 0.6096], ["C", "2i", 0.1108, 0.3062, 0.7118], ["C", "2i", 0.1204, 0.1884, 0.5524], ["C", "2i", 0.2614, 0.2016, 0.7512], ["C", "2i", 0.2689, 0.0795, 0.5911], ["C", "2i", 0.2884, 0.5373, 0.9766], ["C", "2i", 0.3373, 0.0908, 0.69], ["C", "2i", 0.3686, 0.6209, 0.2817], ["C", "2i", 0.3705, 0.7196, 0.1574], ["C", "2i", 0.4005, 0.582, 0.76], ["C", "2i", 0.4022, 0.4783, 0.8848], ["C", "2i", 0.4846, 0.675, 0.0738], ["C", "2i", 0.4857, 0.4711, 0.3207], ["O", "2i", 0.0871, 0.423, 0.8722], ["O", "2i", 0.0798, 0.714, 0.595], ["O", "2i", 0.1106, 0.0671, 0.4086], ["O", "2i", 0.1213, 0.5027, 0.252], ["O", "2i", 0.1333, 0.8989, 0.1833], ["O", "2i", 0.2036, 0.6792, 0.9482], ["O", "2i", 0.2517, 0.9694, 0.0068], ["O", "2i", 0.2961, 0.4257, 0.0877], ["O", "2i", 0.3744, 0.4162, 0.5172], ["O", "2i", 0.4096, 0.7624, 0.5076], ["O", "2i", 0.4398, 1.0024, 0.1871], ["O", "2i", 0.44, 0.1176, 0.3233], ["N", "2i", 0.0447, 0.1803, 0.448], ["N", "2i", 0.243, 0.8735, 0.1122], ["N", "2i", 0.497, 0.9825, 0.729], ["N", "2i", 0.4836, 0.3669, 0.4525], ["H", "2i", 0.075, 0.6141, 0.4238], ["H", "2i", 0.2153, 0.4673, 0.1563], ["H", "2i", 0.3173, 0.2059, 0.8292], ["H", "2i", 0.2804, 0.6596, 0.3457], ["H", "2i", 0.3285, -0.0085, 0.5455], ["H", "2i", 0.3121, 0.7008, 0.7274], ["H", "2i", 0.482, 0.756, 0.9772]], "relaxed_in": "r²SCAN+rVV10", "starting_structure": "a measured one from the Crystallography Open Database"}, "ground_state": {"method": "r²SCAN+rVV10", "program": "dft", "energy_above_hull_meV_per_atom": 505, "magnetic_order": "none"}, "notes_on_the_results": {"notes": ["Holes, whose edge lies at the zone-boundary point k = (0.5, 0, 0): 12.4 mₑ along a, 590 at 22° from b and 2200 at 8° from the normal to the ab plane, with a harmonic mean of 36.3. Within the layers the mass runs from 33.6 mₑ at 22° from [1−10] to 1100 at 9° from c, with a harmonic mean of 65, or 40.2 with the heavier counted as 50. Their density-of-states mass, with all bands and valleys, is 13.6 mₑ. At the edge's own wavevector, the next band lies 0.06 eV lower. Among the states within 0.1 eV of the edge, that vertical distance falls to about 0.05 eV.", "The remaining notes are on the crystal's structure and ground state.", "Its volume ends 8% smaller than in the measured structure from which it began. The calculation leaves out thermal and zero-point expansion."], "on_the_method": {"known_error": "We have no test on bands as narrow as its electrons' and holes', whose masses depend strongly on the functional, and whose real carriers often hop as small polarons."}}, "run_times": {"this_property": ["r²SCAN+rVV10 single point with band energies, 5 runs (76 atoms, 12 k-points): from 6 s (bands at 1 k-point) to 2.0 min (bands at 320 k-points) on 16 vCPUs (AMD EPYC), summing to 5.6 min.", "BoltzTraP2, band interpolation and Boltzmann transport (76 atoms, 12 bands, 216 irreducible k-points): 3 s on 4 vCPUs (AMD EPYC).", "Together these used 89 vCPU-minutes."]}}